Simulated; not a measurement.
{"formula": "K2TcI4Cl2", "space_group": "C2/m", "property": "Bader charges", "method": {"name": "r²SCAN+rVV10, with Bader's analysis of the density", "program": "our DFT code", "known_error": "In our tests on over 100 crystals, our DFT code's and VASP's mean charges of an element differed by 0.01 e in the median, and by about 0.3 e at most, in perchlorates, where our DFT code's match a calculation with all the electrons."}, "notes": ["A Bader charge is not an oxidation state: in a salt it's usually smaller, and in an alloy it also counts how the atoms share the space.", "Our own script averages the atoms' charges, and gives any maximum of the density on a bond between two like atoms of a non-metal or metalloid to those atoms.", "The values leave out spin–orbit coupling.", "The remaining notes are on the crystal's structure and ground state.", "Without a U, the gap in r²SCAN+rVV10 of a compound with moments on an open d shell can be several times too narrow.", "r²SCAN+rVV10 can choose the wrong magnetic order, or give one to a crystal that really has none."], "values": {"mean_charges_e": {"K": 0.86, "Tc": 1.27, "I": -0.45, "Cl": -0.61}, "mean_basin_volumes_Å3": {"K": 22.9, "Tc": 14.7, "I": 45.9, "Cl": 31.0}}, "structure": {"cell": {"a": 12.651, "b": 7.867, "c": 7.901, "beta": 128.89}, "sites": [["K", "4i", 0.2492, 0, 0.7941], ["Tc", "2a", 0, 0, 0], ["I", "8j", 0.033, 0.2457, 0.2762], ["Cl", "4i", 0.2358, 0, 0.1854]], "relaxed_in": "r²SCAN+rVV10", "starting_structure": "a calculated one from the Alexandria database"}, "ground_state": {"method": "r²SCAN+rVV10", "program": "our DFT code", "energy_above_hull_meV_per_atom": 15, "magnetic_order": "antiferromagnetic"}, "run_times": {"this_property": ["Our DFT code, r²SCAN+rVV10 single point with Bader charges (18 atoms, 64 k-points, spin-polarised): 31 s on 16 vCPUs (AMD EPYC)."]}}